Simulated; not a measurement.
{"formula": "As2SeS2", "space_group": "P2_1/c", "property": "point defect", "of": {"defect": "Se on As's site", "site": ["As", "4e", 0.053, 0.1288, 0.2786]}, "method": {"name": "DD-RSH-CAM supercell at one k-point, with the atoms held where r²SCAN+rVV10 left them after a search in PBEsol, and corrected for its size", "program": "VASP 6.6.1, with our DFT code for the band gap and the permittivities, and pydefect 0.10.1 for the correction"}, "notes": ["Charges from +1 to −1 were calculated, in a supercell of 60 atoms whose images lie 9.5 Å apart. There, at one mean-value k-point, away from Γ, VASP relaxed twelve defect structures with PBEsol, and then, with r²SCAN+rVV10, the best at each charge that the defect held. A relaxation stops, often at its first step in the second functional, once it is predicted to gain under 4 meV more in the first or 8 meV in the second, and that gain is counted. One that runs out of steps may have up to 50 meV left. The size correction (after Kumagai and Oba) uses a static permittivity of 7.8 to 15.4 by axis. Of two sites it is on the one that is lowest at a charge of +1, by 0.25 eV in PBEsol. Its other charges were started only there, and on another site its levels may differ.", "Only the nearest neighbours are listed, so longer bonds may be left out.", "The remaining notes are on the crystal's structure and ground state.", "The gap in r²SCAN+rVV10 is typically 20 to 30% too narrow, by our tests."], "caution": "Some of these results are doubtful; see the notes after them.", "values": {"host_band_gap_eV": 1.96, "stable_charges": [1, 0, -1], "transition_levels": [{"charges": "+1/0", "above_valence_band_eV": 1.16, "below_conduction_band_eV": 0.8}, {"charges": "0/-1", "above_valence_band_eV": 1.21, "below_conduction_band_eV": 0.74}]}, "structure": {"cell": {"a": 4.483, "b": 9.459, "c": 11.922, "beta": 107.48}, "sites": [["As", "4e", 0.053, 0.1288, 0.2786], ["As", "4e", 0.288, 0.673, 0.9832], ["Se", "4e", 0.1803, 0.0825, 0.6633], ["S", "4e", 0.0603, 0.7044, 0.5987], ["S", "4e", 0.3688, 0.6313, 0.3831]], "relaxed_in": "r²SCAN+rVV10", "starting_structure": "a calculated one from the Materials Project"}, "ground_state": {"method": "r²SCAN+rVV10", "program": "our DFT code", "energy_above_hull_meV_per_atom": 20, "magnetic_order": "none"}, "notes_on_the_results": {"notes": ["VASP then ran DD-RSH-CAM on three of the defect's structures and on the perfect cell, with the atoms held. Those are the states that were stable in r²SCAN or might become so, and the hybrid hasn't tested any other charge. The valence-band top is the perfect cell's highest level, moved by r²SCAN's step from its k-point to the true top, and the gap of 2.0 eV is DD-RSH-CAM's by our DFT code. DD-RSH-CAM's share of exact exchange falls from 100% at short range to 12% at long range, which is the inverse of the crystal's electronic permittivity, and is half way between at 0.4 Å.", "As the Fermi level rises through the gap, the defect's charge goes from +1 to 0, then −1. (+1/0) lies 1.16 eV above the valence-band top and 0.80 eV below the conduction-band bottom. (0/−1) lies 1.21 eV above the valence-band top and 0.74 eV below the conduction-band bottom.", "Counting from the valence-band top, the study from r²SCAN+rVV10's energies, in HSE06's gap of 1.8 eV, has (+1/0) at 1.02 eV; (0/−1) at 1.09 eV. That puts (+1/0) 0.78 eV and (0/−1) 0.70 eV below HSE06's conduction-band bottom.", "At a charge of +1, it has 2 S at 2.20 to 2.24 Å and 1 Se at 2.72 Å, where As had 2 S at 2.26 to 2.31 Å and 1 Se at 2.45 Å, and lies 0.3 Å off the site, and one S and one Se have formed a bond of 2.56 Å. At a charge of 0, with one unpaired electron and 75% of the atoms' spin on two Se, it has 2 S at 2.20 Å, where As had 2 S at 2.26 to 2.31 Å and 1 Se at 2.45 Å (of which 1 Se is now 2.96 Å away), and lies 0.3 Å off the site. At a charge of −1, it has 2 S at 2.19 Å, where As had 2 S at 2.26 to 2.31 Å and 1 Se at 2.45 Å (of which 1 Se is now 3.35 Å away), and lies 0.6 Å off the site.", "The charge 0 is stable by only 0.03 eV, which is within this method's error, so it may not be stable at all.", "The remaining notes are on the crystal's structure and ground state.", "The crystal's relaxation moved far from the starting structure.", "The crystal lies 20 meV per atom above another structure of this formula, one from our own calculations in space group P2_1/c too but with its atoms arranged differently."], "on_the_method": {"known_error": "This sort of defect wasn't checked systematically, but donors' levels deeper than 0.1 eV were 0.4 eV from measured ones on average, and anion vacancies' 0.2 eV."}}, "run_times": {"this_property": ["Our DFT code, r²SCAN DFPT permittivity and Born charges with their ground state (20 atoms, 48 k-points, further k-points of its own for the field's response): 2.2 min on 16 vCPUs (AMD EPYC).", "Our DFT code, RPA@r²SCAN dielectric matrix at one q-point with its ground state (20 atoms, 2 k-points, 2,011 empty bands, 150 eV screening cutoff): 1.9 min on 16 vCPUs (AMD EPYC).", "Our DFT code, DD-RSH-CAM single point (20 atoms, 45 k-points): 5.2 min on 32 vCPUs (AMD EPYC).", "Our DFT code, DD-RSH-CAM's screened stand-in single point with band energies (20 atoms, 45 k-points, bands at 2 k-points): 4.5 min on 32 vCPUs (AMD EPYC).", "Our DFT code, r²SCAN single point (20 atoms, 20 k-points): 13 s on 4 vCPUs (AMD EPYC).", "Our DFT code, r²SCAN single point (20 atoms, 84 k-points): 14 s on 16 vCPUs (AMD EPYC).", "Our DFT code, r²SCAN single point with band energies, 2 runs (20 atoms, 20 k-points): 9 s (bands at 19 k-points) and 15 s (bands at 63 k-points) on 16 vCPUs (AMD EPYC).", "Our DFT code, HSE06 single point with band energies (20 atoms, 45 k-points, bands at 2 k-points): 3.9 min on 32 vCPUs (AMD EPYC).", "Our DFT code, r²SCAN single point with band energies (20 atoms, 48 k-points, bands at 4 k-points): 9 s on 16 vCPUs (AMD EPYC).", "Our DFT code, r²SCAN DFPT Γ-point phonons, permittivity and Born charges with their ground state (20 atoms, 48 k-points, further k-points of its own for the field's response): 2.5 min on 16 vCPUs (AMD EPYC).", "pydefect, finite-size charge corrections, 13 runs: 2 to 3 s each on 4 vCPUs, summing to 36 s.", "Its runs, timed or not, include those on the perfect crystal, and the semilocal search for the defect's structures."]}}